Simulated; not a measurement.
{"formula": "Nb2Ge", "space_group": "I4/mmm", "property": "optical response and colour of a metal", "method": {"name": "r²SCAN", "program": "dft", "known_error": "In our tests on 21 metals, its reflectance near 633 nm missed the measured one by 4 percentage points in the median, but by 19 to 28 in copper, TiN and AuAl₂, and in an earlier test by 38 in VN."}, "notes": ["The spectrum is that of independent particles, without local fields or spin–orbit coupling. The free electrons' damping isn't calculated, but taken as 0.1 eV. The transitions between bands are smeared by 0.1 eV, and their lifetimes, which would smooth peaks and dips, are left out.", "A reflectance is a flat surface's at normal incidence, and the colour is that of its mirror reflection in daylight. They and ε are means over polarisations. The film is free-standing and has that mean ε, and the sunlight is AM1.5G. The sphere is far smaller than the wavelength, and a value for a range is a mean over photon energy.", "The lowest plasmon is taken as the first energy at which ε₁ rises through zero with an ε₂ under 2, or under 5 if that zero is sharp. The strongest peak of energy loss can lie far higher. Over 8 eV ε₁ often grazes zero, so the plasmon can be many eV wide, and another zero could have counted. Its energy hasn't been tested against measurement."], "caution": "The crystal's structure or ground state is in some doubt; see the notes after the results.", "structure": {"cell": {"a": 3.787, "c": 14.421}, "sites": [["Nb", "4c", 0, 0.5, 0], ["Nb", "4e", 0, 0, 0.1765], ["Ge", "4e", 0, 0, 0.36]], "relaxed_in": "r²SCAN", "starting_structure": "a calculated one from the Alexandria database"}, "values": {"unscreened_plasma_energy_of_free_electrons_eV": 4.34, "least_unscreened_plasma_energy_over_polarisations_eV": 3.53, "polarisation_of_plasmon_and_onset": "across c", "lowest_plasmon_eV": 19.52, "interband_onset_eV": null, "reflectance_percent": {"450 nm": 47, "550 nm": 55, "633 nm": 58, "650 nm": 58}, "permittivity_at_633_nm": {"ε1": -2.2, "ε2": 22}, "interband_ε2": {"0.5 eV": 85, "0.75 eV": 50, "1 eV": 39, "1.25 eV": 30, "1.5 eV": 32, "2 eV": 22, "3 eV": 16, "5 eV": 9.7}, "plasmonic_quality_−ε1/ε2_at_633_nm": 0.1, "colour_CIELAB": {"L*": 79, "a*": 0, "b*": 7, "C*": 7}, "sunlight_absorbed_by_an_opaque_piece_percent": 40, "daylight_through_a_10_nm_film_percent": 22, "width_of_hyperbolic_range_eV": 0.0, "absorption_of_a_small_sphere_in_water_um2_per_um3": {"400 to 700 nm": 14, "700 to 1350 nm": 4.4}, "mean_interband_ε2_from_800_to_2500_nm": 43}, "ground_state": {"method": "r²SCAN", "program": "dft", "energy_above_hull_meV_per_atom": 83, "magnetic_order": "none"}, "notes_on_the_results": {"notes": ["The free electrons' plasma energy is 4.34 eV (4.7 across c and 3.5 along c). The plasmon is given for light polarised across c, where the crystal conducts best. That polarisation's ε₁ first rises through zero at 2.61 eV, but with an ε₂ of 15 that is too damped to count as a plasmon. The lowest zero that is sharp, or has little loss, is the plasmon at 19.52 eV.", "Up to 8 eV, the mean ε₂ of the transitions between bands has a local peak of 11 at 6.3 eV. For light polarised across c, the ε₂ of the transitions between bands is already over 1 at 0.3 eV, the lowest energy that is looked at, so no onset is given. A clear window, in which it stays under 1 just above the plasmon, is looked for only where the plasmon lies under 5 eV.", "At 633 nm, by axis, ε is −3.5 + 21i across c and 0.26 + 25i along c.", "The absorption of a small sphere of it in water has no strong, clear peak between 0.5 and 5 eV, but rises to 54 μm² per μm³ by 5 eV. The sphere's plasmon needs ε₁ near −3.5 and a small ε₂.", "From 5.34 eV to 7.02 eV, ε₁ is negative for one polarisation and positive for another, and that is the widest of several such stretches. But to count as hyperbolic it has to be larger in size than ε₂ in both, and no such range is 0.05 eV wide. Within that stretch it comes nearest at 6.84 eV, where ε is −3.9 + 8.3i across c and 2.9 + 9.9i along c.", "The remaining notes are on the crystal's structure and ground state.", "The crystal lies 83 meV per atom above another structure of this formula, one from Alexandria in space group Pnma."]}, "run_times": {"this_property": ["r²SCAN single point with independent-particle optics (6 atoms, 576 k-points, 94 bands, k·p interpolation between the k-points): 46 s on 4 vCPUs (AMD EPYC)."]}}